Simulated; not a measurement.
{"formula": "Ba3Zn3Ga", "space_group": "C2/m", "property": "relaxed structure and formation energy", "method": {"name": "r²SCAN", "program": "dft", "known_error": "On alloys and other crystals with few anions or none in our tests, it missed measured formation enthalpies by 0.05 eV per atom and volumes by 1.5% on average. Its competing phases and elements may have used any of our builds. Put on one zero, their energies agreed within 0.13 meV per atom in nine of ten, but about one magnetic run in fifty ended in another state."}, "notes": ["The hull is built from a list of measured and predicted phases of these elements, in the same method. Most of those were relaxed by a learned potential and then loosely by DFT, which in a few left the potential's cell as it was.", "The states at the Fermi level are averaged over about 0.1 eV.", "A label such as Ba1 counts that element's sites, in the structure's order.", "The formation energy is relative to bcc Ba, hcp Zn and α-Ga.", "Our list of phases has no other structure of this formula, so none was compared."], "values": {"formation_energy_eV_per_atom": -0.251, "energy_above_hull_meV_per_atom": 44, "cohesive_energy_eV_per_atom": 2.16, "band_gap_eV": 0.0, "states_at_fermi_level_per_eV_per_atom": 0.66, "unenhanced_sommerfeld_coefficient_mJ_per_K2_per_mol_of_atoms": 1.56, "density_g_per_cm3": 5.06, "volume_Å3_per_atom": 31.75, "magnetic_order": "none", "dimensions_of_bonding": 3, "is_polar": false, "nearest_neighbours_Å": {"Zn–Ga": 2.62, "Zn–Zn": 2.71, "Ba–Zn": 3.34}, "neighbours": {"Ba1": "7 Zn at 3.43 to 3.95 Å, 4 Ga (2 at 3.48, 1 at 3.62 and 1 at 3.93 Å) and 3 Ba (1 at 3.75 and 2 at 4.13 Å)", "Ba2": "7 Zn at 3.34 to 3.81 Å and 3 Ba (1 at 4.13 and 2 at 4.28 Å)", "Ba3": "6 Zn at 3.37 to 3.77 Å, 2 Ga at 3.44 Å and 4 Ba (2 at 4.13 and 2 at 4.28 Å)", "Zn1": "3 Ga at 2.62 Å, 2 Zn at 3.13 Å and 6 Ba at 3.43 to 3.95 Å", "Zn2": "2 Zn at 2.71 and 3.08 Å and 7 Ba at 3.34 to 3.81 Å", "Zn3": "1 Zn at 2.71 Å, 1 Ga at 2.77 Å (Zn–Zn–Ga 122°) and 7 Ba (2 at 3.37, 4 at 3.57 and 1 at 3.77 Å)", "Ga": "4 Zn (3 at 2.62 and 1 at 2.77 Å) and 5 Ba (2 at 3.44, 2 at 3.48 and 1 at 3.62 Å)"}, "lowest_mixture_of_other_formulas": [{"formula": "Ba2Zn3", "space_group": "Immm", "share_of_atoms": 0.641, "formation_energy_eV_per_atom": -0.215, "structure_is_from": "Alexandria"}, {"formula": "Ba8Ga7", "space_group": "P2_13", "share_of_atoms": 0.306, "formation_energy_eV_per_atom": -0.468, "structure_is_from": "the Materials Project"}, {"formula": "BaZn5", "space_group": "Cmcm", "share_of_atoms": 0.052, "formation_energy_eV_per_atom": -0.26, "structure_is_from": "the Materials Project"}], "energy_above_that_mixture_meV_per_atom": 44}, "structure": {"cell": {"a": 12.541, "b": 4.513, "c": 16.541, "beta": 108.28}, "sites": [["Ba", "4i", 0.0223, 0, 0.3931], ["Ba", "4i", 0.1009, 0, 0.9225], ["Ba", "4i", 0.2603, 0, 0.2404], ["Zn", "4i", 0.3104, 0, 0.4653], ["Zn", "4i", 0.402, 0, 0.9159], ["Zn", "4i", 0.4409, 0, 0.7636], ["Ga", "4i", 0.2677, 0, 0.6104]], "relaxed_in": "r²SCAN", "before_relaxation": {"source": "a calculated one from the Alexandria database", "space_group": "C2/m", "cell": {"a": 12.533, "b": 4.605, "c": 16.727, "beta": 109.46}, "sites": [["Ba", "4i", 0.0242, 0, 0.3931], ["Ba", "4i", 0.1016, 0, 0.9199], ["Ba", "4i", 0.2561, 0, 0.2391], ["Zn", "4i", 0.32, 0, 0.4621], ["Zn", "4i", 0.4029, 0, 0.9189], ["Zn", "4i", 0.4451, 0, 0.7616], ["Ga", "4i", 0.2652, 0, 0.6068]]}}, "notes_on_the_results": {"notes": ["DFT reaches this structure both by itself and after a learned potential has taken the relaxation's first steps. No distortion of lower symmetry was looked for, except any that an order of spins or orbitals brings, so the crystal may be unstable against one.", "No lower state came from starting with parallel or opposed spins. The first, coarse run had moments, which died in the relaxation."]}, "run_times": {"relaxation_and_ground_state": ["The learned potential PET-MAD, first guess at the structure, which DFT may not use (14 atoms): 11 s on 4 vCPUs (AMD EPYC).", "r²SCAN single point, 2 runs (14 atoms, 25 k-points, spin-polarised): 53 to 55 s each on 4 vCPUs (AMD EPYC).", "r²SCAN single point, 12 runs: from 7 s (14 atoms, 90 k-points, light settings) to 57 s (28 atoms, 48 k-points, spin-polarised, light settings) on 16 vCPUs (AMD EPYC), summing to 4.6 min.", "r²SCAN relaxation, 3 runs (14 atoms): from 32 s (108 k-points, 7 steps) to 2.2 min (108 k-points, spin-polarised, 8 steps) on 16 vCPUs (AMD EPYC), summing to 3.7 min.", "r²SCAN single point with band energies (14 atoms, 120 k-points, bands at 168 k-points): 33 s on 16 vCPUs (AMD EPYC).", "Together these used 2.5 vCPU-hours."]}}